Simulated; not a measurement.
{"formula": "CrSn(PO4)2", "space_group": "P2_1/m", "property": "Mössbauer parameters", "of": {"nucleus": "119Sn"}, "method": {"name": "r²SCAN", "program": "dft", "known_error": "In our tests its isomer shifts missed 27 measured ones by 0.12 mm/s on average, and its splittings were typically a quarter off, and too large for tin(II)."}, "notes": ["The parameters are for atoms at rest. Velocities are for the γ ray of 23.87 keV. They are calculated without the U, on the structure and in the magnetic order that r²SCAN+U gave. The splitting has the sign of eQVzz, for the excited level's tabulated quadrupole moment Q of −132 mb (Stone, IAEA, INDC(NDS)-0833, 2021).", "The hyperfine field rests on the calculated magnetic order, leaves out its orbital and dipolar parts, and isn't given as a value. At Sb in Pd₂MnSb it was 15% too large (Phys. Rev. C 13, OSTI 7362589).", "The isomer shift is against CaSnO₃ or SnO₂, from the density at the nucleus by a straight line that is fitted to the measured shifts of 27 sites. How well it ranks similar crystals hasn't been tested.", "Spin–orbit coupling is left out, which can move the gradients at and beside Sn. In our tests it moved some heavy elements' by next to nothing, and Bi's in Bi₂Se₃ by over half.", "The gradients are those of the magnetic state, whose order, uneven filling of the orbitals or slight distortion can give a site a gradient or an asymmetry that the structure's symmetry forbids.", "The remaining notes are on the crystal's structure and ground state.", "In our tests on oxides, the gap in r²SCAN with a U missed measured ones by 0.5 eV on average, and was about as often too wide as too narrow.", "r²SCAN+U can choose the wrong magnetic order, or give one to a crystal that really has none."], "caution": "The crystal's structure or ground state is in some doubt; see the notes after the results.", "structure": {"cell": {"a": 4.934, "b": 6.034, "c": 9.96, "beta": 91.54}, "sites": [["Cr", "2e", 0.0912, 0.25, 0.2181], ["Sn", "2e", 0.4387, 0.25, 0.7174], ["P", "2e", 0.6085, 0.25, 0.4087], ["P", "2e", 0.8823, 0.25, 0.904], ["O", "2e", 0.1834, 0.25, 0.8701], ["O", "2e", 0.3051, 0.25, 0.3895], ["O", "2e", 0.6856, 0.25, 0.5597], ["O", "2e", 0.8532, 0.25, 0.053], ["O", "4f", 0.2741, 0.5554, 0.1687], ["O", "4f", 0.2556, 0.5457, 0.6591]], "relaxed_in": "r²SCAN+U (U = 1 eV on Cr)", "starting_structure": "a calculated one from the Materials Project"}, "values": {"sites": {"Sn": {"isomer_shift_mm_per_s": 0.0, "quadrupole_splitting_mm_per_s": -0.88, "Vzz_1e21_V_per_m2": 9.92, "asymmetry": 0.68, "Vzz_axis": "at 89° to its shortest bond (to O)", "contact_hyperfine_field_T": null}}}, "ground_state": {"method": "r²SCAN+U", "program": "dft", "energy_above_hull_meV_per_atom": 95, "magnetic_order": "antiferromagnetic"}, "notes_on_the_results": {"notes": ["At Sn the calculation gives a contact hyperfine field of size 1.2 T.", "By Löwdin's projections, Sn's valence shell holds 0.79 s and 1.35 p electrons, of which the p orbital along the axis of Vzz holds 0.42 electrons, and the two across it 0.47 each on average. These counts move charge from anions to cations, so they compare only between sites with like neighbours, and to about 0.03 electron. In our tests an imbalance of under 0.2 electron followed the gradient poorly. In a few test crystals an s electron was worth about +3.6 mm/s of shift, and a p electron −0.4.", "The remaining notes are on the crystal's structure and ground state.", "The electrons with a U may settle in several states, and this is the lowest that a search found in this cell."]}, "run_times": {"this_property": ["r²SCAN single point, 3 runs (48 atoms, spin-polarised): from 37 s (18 k-points) to 1.9 min (60 k-points) on 16 vCPUs (AMD EPYC), summing to 4.0 min.", "r²SCAN single point with electric field gradients (48 atoms, 60 k-points, spin-polarised): 78 s on 16 vCPUs (AMD EPYC).", "Together these used 84 vCPU-minutes."]}}